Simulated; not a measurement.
{"formula": "MoNi2Si3", "space_group": "Pmc2_1", "property": "plasma frequency and Fermi velocity", "method": {"name": "r²SCAN", "program": "The DFT code and BoltzTraP2 26.3.1", "known_error": "In our tests on 28 metals, its plasma frequencies missed the measured ones by 13% in the median and were mostly too high, most of all in the magnets Fe and FeSn, at 1.7 and 2.6 times the measured."}, "notes": ["BoltzTraP2 interpolated the bands from 234 irreducible k-points. The sums over the Fermi surface are at 300 K, without spin–orbit coupling. The plasma frequency is Drude's, unscreened. All electrons are taken to have one mean free path λ, which isn't calculated. Correlations that make electrons heavier are left out."], "structure": {"cell": {"a": 3.414, "b": 8.656, "c": 5.189}, "sites": [["Mo", "2a", 0, 0.1045, 0], ["Ni", "2a", 0, 0.2274, 0.4981], ["Ni", "2b", 0.5, 0.462, 0.5223], ["Si", "2a", 0, 0.3903, 0.8398], ["Si", "2b", 0.5, 0.0864, 0.6515], ["Si", "2b", 0.5, 0.2856, 0.1955]], "relaxed_in": "r²SCAN", "starting_structure": "a calculated one from the Alexandria database"}, "values": {"plasma_frequency_eV": 3.5, "rms_fermi_velocity_1e5_m_per_s": 5.48, "resistivity_times_mean_free_path_1e-16_ohm_m2": 23.1, "lowest_plasma_frequency_eV": 1.62, "highest_plasma_frequency_eV": 4.42, "resistivity_times_mean_free_path_along_best_axis_1e-16_ohm_m2": 15.6, "resistivity_times_mean_free_path_along_worst_axis_1e-16_ohm_m2": 96.5}, "ground_state": {"method": "r²SCAN", "program": "dft", "energy_above_hull_meV_per_atom": 49, "magnetic_order": "none"}, "notes_on_the_results": {"notes": ["The plasma frequency is 4.42 eV along a, 3.81 along c and 1.62 along b, with a root mean square of 3.50. On their own k-mesh, these sums have 0.20 states per eV and atom at the Fermi level.", "The resistivity times λ is 15.6 × 10⁻¹⁶ Ω m² along a, 18.0 along c and 96.5 along b, with a harmonic mean of 23.1."]}, "run_times": {"this_property": ["r²SCAN single point with band energies, 3 runs (12 atoms, 288 k-points): from 13 s (bands at 100 k-points) to 23 s (bands at 320 k-points) on 16 vCPUs (AMD EPYC), summing to 55 s.", "BoltzTraP2, band interpolation and Boltzmann transport, 2 runs (12 atoms): 3 s (5 bands, 100 irreducible k-points) and 4 s (6 bands, 234 irreducible k-points) on 4 vCPUs (AMD EPYC).", "Together these used 15 vCPU-minutes."]}}